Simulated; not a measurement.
{"formula": "BaPtGe", "space_group": "P2_13", "property": "Raman spectrum", "method": {"name": "harmonic modes at Γ, from force constants by perturbation theory in r²SCAN", "program": "The DFT code, with our own scripts for the modes and their symmetries", "known_error": "In our tests on 8 metals, half of 23 measured Raman lines were met within 2.1%, but three were 13 to 15% off."}, "notes": ["Only a few kinds of bond are examined in naming a mode's motion, so it may also stretch others.", "The lines' areas aren't calculated.", "The k-points can move a metal's low modes far: in our tests a denser mesh raised one by half in one metal, and made a large imaginary one real in another.", "The values leave out spin–orbit coupling."], "caution": "Some of these results are doubtful; see the notes after them.", "values": {"lines_allowed_by_symmetry": 14, "strongest_line_cm-1": null, "strongest_line_percent_of_area": null, "strongest_line_efficiency_1e-9_per_cm_per_sr": null, "total_efficiency_1e-9_per_cm_per_sr": null, "lines": [{"frequency_cm-1": 52, "symmetry": "E", "kinetic_energy_and_motion": "Pt 61%, Ge 20%, Ba 20%"}, {"frequency_cm-1": 68, "symmetry": "A", "kinetic_energy_and_motion": "Ba 55%, Pt 44%"}, {"frequency_cm-1": 73, "symmetry": "T", "kinetic_energy_and_motion": "Ba 49%, Pt 40%"}, {"frequency_cm-1": 81, "symmetry": "A", "kinetic_energy_and_motion": "Pt 56%, Ba 40%"}, {"frequency_cm-1": 81, "symmetry": "E", "kinetic_energy_and_motion": "Ba 80%, Pt 17%"}, {"frequency_cm-1": 85, "symmetry": "T", "kinetic_energy_and_motion": "Ba 85%"}, {"frequency_cm-1": 91, "symmetry": "T", "kinetic_energy_and_motion": "Ba 86%"}, {"frequency_cm-1": 98, "symmetry": "T", "kinetic_energy_and_motion": "Pt 70%, Ba 27%"}, {"frequency_cm-1": 111, "symmetry": "A", "kinetic_energy_and_motion": "Ge 94%"}, {"frequency_cm-1": 114, "symmetry": "T", "kinetic_energy_and_motion": "Pt 67%, Ge 27%"}, {"frequency_cm-1": 132, "symmetry": "T", "kinetic_energy_and_motion": "Ge 60%, Pt 28%"}, {"frequency_cm-1": 223, "symmetry": "T", "kinetic_energy_and_motion": "Ge 94%; stretches Pt–Ge"}, {"frequency_cm-1": 228, "symmetry": "E", "kinetic_energy_and_motion": "Ge 77%, Pt 22%; stretches Pt–Ge"}, {"frequency_cm-1": 231, "symmetry": "T", "kinetic_energy_and_motion": "Ge 79%, Pt 21%; stretches Pt–Ge"}], "optical_modes_by_where_symmetry_allows_them": {"Raman": "3A + 3E", "Raman and infrared": "8T"}}, "structure": {"cell": {"a": 6.79}, "sites": [["Ba", "4a", 0.1123, 0.1123, 0.1123], ["Pt", "4a", 0.8411, 0.8411, 0.8411], ["Ge", "4a", 0.4072, 0.4072, 0.4072]], "relaxed_in": "r²SCAN", "starting_structure": "a measured one from the Crystallography Open Database"}, "ground_state": {"method": "r²SCAN", "program": "dft", "energy_above_hull_meV_per_atom": 0, "magnetic_order": "none"}, "notes_on_the_results": {"notes": ["In r²SCAN the crystal has no gap, so any laser would be in resonance.", "A separate calculation of its harmonic spectrum, by frozen waves, found no imaginary mode at its own wavevectors."]}, "run_times": {"this_property": ["r²SCAN DFPT Γ-point phonons with their ground state (12 atoms, 250 k-points): 13 min on 16 vCPUs (AMD EPYC)."]}}